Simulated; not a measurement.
{"what": "The passage of one Cu atom through monolayer 1H-WS₂ with a vacancy of one W and all its six S neighbours.", "series": ["Metals through monolayer 1H-WS₂ with a vacancy of one W and all its six S neighbours (the metal changes)", "Cu through openings in monolayer 1H-WS₂ (the opening changes)"], "method": "Plane-wave PAW DFT in our DFT code, with a smooth cutoff about 450 eV, Gaussian smearing of 0.01 eV, a dipole correction and a search for lower electronic states at each minimum and top. Structures, and every value that names no other method, are from r²SCAN+rVV10 on Γ alone, at its own lattice constant. The values of HSE06+rVV10, rev-vdW-DF2, RPBE are single points at those structures, and not their own minima or saddles. HSE06's rVV10 has our DFT code's own fitted damping. RPBE has no dispersion. Each value under energies includes the change that r²SCAN+rVV10 gave on a Γ-centred 3×3 k-mesh. The periodic cell is neutral, with one guest, and the sheet free-standing, with no substrate, metal film or field. Energies are static, with no zero-point or thermal terms, and with collinear spin and no spin–orbit coupling.", "search": "The learned potential PET-MAD-S 1.6 proposed the structures: it dropped the atom on up to ten spots of each face (or of one, where they're alike) and put it at 16 random places in the sheet, all within 3.8 Å of the defect's middle. The minima and tops given here were then relaxed in r²SCAN+rVV10, with every atom free and the cell fixed, the tops by a climbing elastic band. The atom was also dropped into the widest channel in r²SCAN+rVV10 itself. The path is the lowest over all those hops, which may be joined through copies by symmetry. Hops that looked far lower than the highest weren't climbed. No path was tried on which the atom stays behind in place of one of the sheet's, so a lower route may exist.", "lab_check": "The barriers are unchecked, as we found no measured one for a metal's passage through a known opening. Against related measurements, mostly on supported sheets or bulk crystals, r²SCAN+rVV10 missed two of our marks. Taking a top under the free atom's energy plus 0.3 eV as passable, it gave 4 of 5 reported outcomes (3 of them inferred with DFT's help), but not the only one that was blocked, Au at bilayer silica. For K on graphene it gave a binding 46% (0.46 eV) stronger, and a height just over 7% lower, than those on graphite, against marks of 25% and 7%. It met our marks on 6 bond lengths in graphene's holes (1.2% off on average; 4 are EXAFS fits of N-doped carbon powders) and on adatoms' sites and magnetism (5 of 6 right, but not Co's site).", "known_errors": "The search can miss a lower path or minimum. A second one, with other random starts and twice the effort, moved 5 of 58 random cases' barriers by over 0.1 eV: one down by 0.4 eV (53%), and four up by 8 to 14%. Another learned potential led DFT to a barrier over 0.1 eV lower in 2 of 27 (by 4 to 5%), and to such a deeper minimum in 1 of 28 (by 7% of its binding). Cells about twice as large moved 10 barriers by 0.05 eV on average (1.5% of their mean, but 45% of the smallest), and their binding energies by up to 7%, though the cases that depend most on the k-mesh weren't among them. In 4 cases VASP, on the same structures, differed by up to 0.02 eV in the barrier (at most 8%) and up to 0.13 eV in the binding energy (29% of that one).", "definitions": "A minimum counts if the guest has pulled none of the sheet's atoms from its place and lies within 4.6 Å of the defect's axis, or else only where no other was found. A landing is the lowest such one that an atom dropped from that side relaxed into, which can lie within the sheet, or at which the proposed paths stopped at over 2.1 Å from the middle on that side, if the way from there has the same top. A barrier is the path's top over that landing, so it leaves out the energy to get away again afterwards. The binding energy is the free atom's and the empty sheet's, less that of the deepest minimum that counts, which needn't lie on the path. A height is over the sheet's middle plane, as that lies about the atom. The solid metal is fcc Cu.", "empty_sheet": {"cell": "W26S48", "unstrained_lattice_constant_A": 3.17, "faces_are_alike": true, "widest_straight_channel_radius_to_the_nuclei_A": 3.11, "cell_moment_muB": {"r²SCAN+rVV10": 4.0, "HSE06+rVV10": 4.0, "rev-vdW-DF2": 2.0, "RPBE": 4.0}, "highest_filled_and_lowest_empty_level_from_the_upper_vacuum_eV": {"r²SCAN+rVV10": [-5.6, -5.21], "HSE06+rVV10": [-5.9, -5.0]}, "about": "This is the lowest form that was found from starts near the plain cut. One whose atoms have hopped to other sites could be lower.", "largest_move_as_the_opening_relaxed_A": 0.34}, "free_atom_moment_muB": {"r²SCAN+rVV10": 1.0, "HSE06+rVV10": 1.0, "rev-vdW-DF2": 1.0, "RPBE": 1.0}, "outcome": "From above the atom relaxes as far as it does from below, so no barrier was found on the way in. What holds it back is the depth of its minimum. In r²SCAN+rVV10 the opening holds the atom 3.9 eV more tightly than the perfect sheet does, so getting away costs more than passing.", "energies": {"barrier_from_above_eV": {"r²SCAN+rVV10": 0.0}, "binding_energy_eV": {"r²SCAN+rVV10": 5.35, "HSE06+rVV10": 4.73, "rev-vdW-DF2": 4.91, "RPBE": 4.52}, "deepest_minimum_over_the_solid_metal_eV": {"r²SCAN+rVV10": -1.21}, "deepest_minimum_over_an_adatom_on_the_perfect_sheet_eV": {"r²SCAN+rVV10": -3.9, "HSE06+rVV10": -3.77, "rev-vdW-DF2": -3.8, "RPBE": -3.98}}, "agreement": {"binding_energy": "The 4 functionals span 0.83 eV (16% of r²SCAN+rVV10's value), and agree on the sign."}, "landing_from_above": {"height_A": -0.0, "nearest_neighbours_A": {"W": [2.96, 2.97, 2.97, 2.98, 2.99, 3.0]}, "guest_hirshfeld_moment_muB": 0.05, "guest_bader_charge_e": -0.11, "largest_move_of_a_sheet_atom_A": 0.22, "cell_moment_muB": {"r²SCAN+rVV10": 1.0, "HSE06+rVV10": 1.0, "rev-vdW-DF2": 1.0, "RPBE": 1.0}, "highest_filled_and_lowest_empty_level_from_the_upper_vacuum_eV": {"r²SCAN+rVV10": [-5.68, -5.49], "HSE06+rVV10": [-5.96, -5.38]}}, "deepest_minimum": {"height_A": 0.0, "nearest_neighbours_A": {"W": [2.99, 2.99, 3.0, 3.0, 3.01, 3.01]}, "guest_hirshfeld_moment_muB": 0.24, "guest_bader_charge_e": -0.06, "largest_move_of_a_sheet_atom_A": 0.16, "cell_moment_muB": {"r²SCAN+rVV10": 5.0, "HSE06+rVV10": 5.0, "rev-vdW-DF2": 3.0, "RPBE": 3.0}, "highest_filled_and_lowest_empty_level_from_the_upper_vacuum_eV": {"r²SCAN+rVV10": [-5.7, -5.41], "HSE06+rVV10": [-5.88, -5.38]}}, "structures": {"about": "Cartesian positions in Å, from r²SCAN+rVV10, of the guest and of 24 of the sheet's atoms about its way.", "cell": [[14.265, 8.236, 0.0], [-14.265, 8.236, 0.0], [0.0, 0.0, 17.0]], "empty": ["W 3.11 -0.20 0.00", "S 4.69 -0.93 1.57", "S 4.69 -0.93 -1.57", "S -2.88 1.66 1.50", "S -2.88 1.66 -1.50", "W -1.35 2.82 0.00", "S -1.54 4.54 1.58", "S -1.54 4.54 -1.58", "W 1.37 2.82 0.00", "S 2.90 1.68 1.51", "S 2.90 1.68 -1.51", "S 1.55 4.55 1.58", "S 1.55 4.55 -1.58", "W -1.76 -2.60 0.00", "S -0.01 -3.35 1.51", "S -0.01 -3.35 -1.51", "W 1.73 -2.59 0.00", "S 3.15 -3.60 1.57", "S 3.15 -3.60 -1.57", "S -3.16 -3.61 1.58", "S -3.16 -3.61 -1.58", "S -4.70 -0.94 1.58", "S -4.70 -0.94 -1.58", "W -3.11 -0.24 0.00"], "landing_from_above": ["Cu -0.02 0.00 0.00", "W 2.98 -0.06 0.00", "S 4.62 -0.88 1.54", "S 4.62 -0.87 -1.54", "S -2.99 1.72 1.54", "S -2.99 1.72 -1.54", "W -1.43 2.61 0.01", "S -1.55 4.45 1.55", "S -1.55 4.44 -1.54", "W 1.43 2.61 0.00", "S 3.00 1.73 1.55", "S 3.00 1.73 -1.55", "S 1.56 4.44 1.54", "S 1.55 4.44 -1.55", "W -1.58 -2.53 -0.01", "S -0.01 -3.45 1.55", "S -0.01 -3.45 -1.54", "W 1.55 -2.54 -0.01", "S 3.07 -3.56 1.54", "S 3.07 -3.57 -1.55", "S -3.07 -3.56 1.54", "S -3.08 -3.56 -1.55", "S -4.63 -0.89 1.55", "S -4.62 -0.88 -1.54", "W -2.98 -0.10 0.01"], "deepest_minimum": ["Cu 0.00 -0.01 0.00", "W 3.00 -0.14 0.00", "S 4.64 -0.90 1.55", "S 4.64 -0.89 -1.55", "S -2.93 1.69 1.55", "S -2.93 1.69 -1.55", "W -1.38 2.67 0.00", "S -1.55 4.47 1.55", "S -1.55 4.47 -1.55", "W 1.38 2.67 0.00", "S 2.93 1.69 1.55", "S 2.93 1.69 -1.55", "S 1.55 4.47 1.55", "S 1.55 4.47 -1.55", "W -1.62 -2.53 0.00", "S 0.00 -3.38 1.55", "S 0.00 -3.38 -1.55", "W 1.62 -2.53 0.00", "S 3.10 -3.57 1.55", "S 3.10 -3.57 -1.55", "S -3.10 -3.58 1.55", "S -3.10 -3.57 -1.55", "S -4.64 -0.90 1.55", "S -4.64 -0.90 -1.55", "W -3.00 -0.14 0.00"]}, "run_times": ["relaxation with r²SCAN+rVV10 in our DFT code (3 atoms): 5 s on 8 vCPUs (AMD EPYC).", "starting structures, relaxed by the learned potential PET-MAD-S 1.6 (74 atoms): 61 s on 4 vCPUs (AMD EPYC).", "r²SCAN+rVV10 relaxations in our DFT code, with searches for lower electronic states, 22 runs (74 to 75 atoms): 188 to 836 s each on 16 vCPUs (AMD EPYC).", "a search for resting places and paths, by the learned potential PET-MAD-S 1.6 (75 atoms): 205 s on 8 vCPUs (AMD EPYC).", "single points in our DFT code, with searches for lower electronic states, by r²SCAN+rVV10, rev-vdW-DF2, RPBE, 4 runs (1 to 75 atoms): 31 to 1,842 s each on 16 vCPUs (AMD EPYC).", "HSE06+rVV10 single point in our DFT code, started from r²SCAN+rVV10's, with searches for lower electronic states, 4 runs (1 to 75 atoms): 22 to 91 s each on one H200.", "r²SCAN+rVV10 relaxation of the solid metal in our DFT code (1 atoms): 8 s on 8 vCPUs (AMD EPYC)."]}